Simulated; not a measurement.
{"reaction": "Ti(NMe2)3(OSiH3) → Ti(NMe2)2(OSiH3) + NMe2", "what": "Loss of NMe2 from tris(dimethylamido)(siloxo)titanium as a radical, in the gas", "ligands": {"NMe2": "dimethylamido", "OSiH3": "siloxo"}, "about": "Each species is calculated as one uncharged molecule in vacuum, in its lowest form found, whatever its form in a real solid, liquid or vapour. Molecules are chosen to fill series, and some have never been made.", "series": ["Loss of NMe2 from M(NMe2)3(OSiH3) as a radical, in the gas", "Loss of NMe2 from Ti(NMe2)3Z as a radical, in the gas"], "method": {"program": "The DFT code, in Gaussian basis sets, with all electrons and scalar relativity (X2C).", "structures": "Shapes, conformers and spins were searched with the learned potential OrbMol-v2. The lowest few of each spin were then relaxed in PBE0-D3(BJ), which also gave the harmonic vibrations. That used x2c-TZVPPall on C and H, and the energies' basis on other atoms.", "energies": "Single points on those structures, each with a search for lower electronic states, in x2c-TZVPPall (quadruple zeta from K on) with added diffuse functions, and with no counterpoise correction. Open shells are unrestricted, and so is a singlet where that lowers it. Each species has the spin that is lowest in ωB97M-V, which is the main method. ωB97M(2) is a double hybrid. Its second-order term can fail badly for a partly filled d shell, above all in the first row.", "CCSD(T)": "On restricted Hartree–Fock orbitals, in x2c-TZVPPall, plus MP2's change on going to x2c-QZVPPall with added diffuse functions. Hf to Hg instead have cc-pwCVTZ-PP and cc-pwCVQZ-PP, with core potentials. The valence is correlated, with any shells just under it, and the rest is frozen. It isn't extrapolated to a complete basis.", "thermal_terms": "An ideal gas at 1 bar, of rigid rotors with PBE0-D3(BJ)'s unscaled harmonic vibrations. The entropy of modes under about 100 cm⁻¹ is damped by Grimme's formula. Only one conformer counts, so entropies and free energies of floppy molecules are rough. All the methods share these terms, and the spin–orbit shift.", "charges_and_bond_orders": "Intrinsic charges and spin populations come from the DFT code's own form of intrinsic atomic orbitals, and bond orders are Wiberg–Mayer indices in similar orbitals.", "spin_orbit_coupling": "Only degenerate radicals' first-order lowering is counted, from their PBE0 orbitals, or for a free atom from the DFT code's built-in PBE atom."}, "check_against_measurements": "This reaction counts as unchecked, as the check had too few cases like it. On 30 measured transition metals' bond enthalpies (nearly all to F, Cl or methyl, and none of them to Zr or Hf), ωB97M-V is off by a mean of 18 kJ/mol (4.8%), and passes the marks that were set beforehand.", "check_of_the_search": "Of 139 random reactions that were searched again, with 2.5 times the effort and other random starts, 0 of 263 species and 2 of 32 saddles came out over 4 kJ/mol lower. The largest fall in a barrier was 41 kJ/mol (13%). The reaction enthalpies moved by a mean of 0.1 kJ/mol (0.04%). That leaves out 1 whose repeat hadn't ended.", "doubts": ["Some of these results are doubtful; see the notes after them."], "products_less_reactants": {"enthalpy_at_298_K_kJ_per_mol": {"ωB97M-V": 310.7, "PBE0-D3(BJ)": 311.0, "r²SCAN-D4": 322.3, "ωB97M(2)": 336.9, "CCSD(T)": 344.5}, "agreement": "The 5 values agree on its sign. They span 34 kJ/mol, or 11% of ωB97M-V's.", "its_parts_kJ_per_mol": {"ωB97M-V electronic energy": 321.5, "spin–orbit shift": 0.0, "PBE0-D3(BJ) zero-point energy": -12.4, "heating to 298 K": 1.7}, "PBE0-D3(BJ)_entropy_at_298_K_J_per_mol_K": 202, "ωB97M-V_Gibbs_energy_at_1_bar_kJ_per_mol": {"298 K": 251, "500 K": 209, "700 K": 168}, "D3(BJ)_dispersion's_part_of_PBE0's_value_kJ_per_mol": 22.9}, "the_broken_bond_in_PBE0-D3(BJ)": {"ligand": "NMe2", "distances_Å": {"Ti–N": 1.884}, "bond_order": 1.01, "relaxed_force_constant_N_per_m": 323, "ligand's_intrinsic_charge_e": -0.29, "ligand's_Bader_charge_e": -0.49, "electronic_energy_to_part_the_unrelaxed_fragments_kJ_per_mol": 355, "their_relaxation_afterwards_kJ_per_mol": {"the rest": -32, "the ligand": -1}}, "ceilings_on_the_rate": {"method": "A rough ceiling, as no path was searched: the equilibrium constant, times the rate at which the two products would rejoin if every collision of hard spheres 5 Å across did so, and at most kT/h. A barrier to rejoining, a change of spin or the need to line up makes the real rate lower, perhaps by powers of ten. It's the forward rate alone, in the high-pressure limit, so a small molecule at a reactor's pressure can be far slower, and a surface far faster. The rates aren't checked against measurements, and an error of 10 kJ/mol changes one 8-fold at 300 °C. The methods share their entropies, whose error can be tenfold too, and isn't in the spread.", "200 °C": {"log10_of_the_rate_per_s": {"ωB97M-V": -13.9, "PBE0-D3(BJ)": -13.9, "r²SCAN-D4": -15.1, "ωB97M(2)": -16.7, "CCSD(T)": -17.6}, "spread_across_methods_in_powers_of_ten": 3.7, "in_ωB97M-V": {"set_by": "the products' parting", "ΔH_kJ_per_mol": 309, "log10_of_the_prefactor_of_exp(−ΔH/RT)_per_s": 20.3}}, "300 °C": {"log10_of_the_rate_per_s": {"ωB97M-V": -7.9, "PBE0-D3(BJ)": -7.9, "r²SCAN-D4": -8.9, "ωB97M(2)": -10.3, "CCSD(T)": -11.0}, "spread_across_methods_in_powers_of_ten": 3.1, "in_ωB97M-V": {"set_by": "the products' parting", "ΔH_kJ_per_mol": 308, "log10_of_the_prefactor_of_exp(−ΔH/RT)_per_s": 20.2}}, "400 °C": {"log10_of_the_rate_per_s": {"ωB97M-V": -3.7, "PBE0-D3(BJ)": -3.7, "r²SCAN-D4": -4.6, "ωB97M(2)": -5.7, "CCSD(T)": -6.3}, "spread_across_methods_in_powers_of_ten": 2.6, "in_ωB97M-V": {"set_by": "the products' parting", "ΔH_kJ_per_mol": 307, "log10_of_the_prefactor_of_exp(−ΔH/RT)_per_s": 20.1}}}, "species": [{"species": "Ti(NMe2)3(OSiH3)", "name": "tris(dimethylamido)(siloxo)titanium", "formula": "C6H21N3OSiTi", "spin": "singlet", "starts_relaxed": {"by the learned potential": 32, "by DFT, until clearly higher": 2}, "in_PBE0-D3(BJ)": {"bonds_to_the_centre": [{"ligand": "NMe2", "count": 3, "distances_Å": {"Ti–N": 1.884}, "bond_order": 1.01, "relaxed_force_constant_N_per_m": 323, "ligand's_intrinsic_charge_e": -0.29}, {"ligand": "OSiH3", "count": 1, "distances_Å": {"Ti–O": 1.843}, "bond_order": 0.78, "relaxed_force_constant_N_per_m": 318, "ligand's_intrinsic_charge_e": -0.51}], "angles_degrees": {"N–Ti–N": [107], "N–Ti–O": [112]}, "centre's_charge_e": {"intrinsic": 1.36, "Bader": 2.16}, "dipole_moment_D": 1.88, "highest_filled_level_eV": -6.18, "orbital_gap_eV": 5.66, "zero_point_energy_kJ_per_mol": 719.3, "entropy_at_298_K_J_per_mol_K": 607, "strongest_harmonic_infrared_bands_[cm⁻¹,km/mol]": [[969, 736], [991, 426], [1055, 480], [2188, 296], [2975, 635]], "atoms_Å": "Ti 0.000 0.000 0.000; C 1.558 -2.285 -1.233; N 0.682 -1.151 -1.327; C 0.333 -0.813 -2.686; H 2.496 -2.119 -1.782; H 1.803 -2.489 -0.190; H 1.092 -3.187 -1.656; H -0.321 0.063 -2.716; H -0.199 -1.637 -3.182; H 1.222 -0.581 -3.289; C 2.212 -0.009 1.758; N 0.848 -0.458 1.619; C 0.351 -1.129 2.789; H 2.898 -0.851 1.927; H 2.327 0.689 2.600; H 2.547 0.510 0.855; H 0.396 -0.481 3.676; H -0.684 -1.434 2.639; H 0.942 -2.028 3.015; C -2.591 0.514 1.005; N -1.829 -0.409 0.199; C -2.630 -1.457 -0.370; H -1.949 1.304 1.406; H -3.062 0.008 1.859; H -3.387 1.000 0.425; H -2.013 -2.116 -0.981; H -3.434 -1.053 -1.002; H -3.108 -2.065 0.411; Si 0.468 3.335 -0.797; O 0.263 1.772 -0.432; H 1.826 3.797 -0.394; H -0.537 4.179 -0.092; H 0.318 3.559 -2.261"}}, {"species": "Ti(NMe2)2(OSiH3)", "name": "bis(dimethylamido)(siloxo)titanium", "formula": "C4H15N2OSiTi", "spin": "doublet", "⟨S²⟩_in_ωB97M-V": 0.754, "starts_relaxed": {"by the learned potential": 32, "by DFT, until clearly higher": 1}, "in_PBE0-D3(BJ)": {"bonds_to_the_centre": [{"ligand": "NMe2", "count": 2, "distances_Å": {"Ti–N": 1.902}, "bond_order": 0.98, "relaxed_force_constant_N_per_m": 307, "ligand's_intrinsic_charge_e": -0.35}, {"ligand": "OSiH3", "count": 1, "distances_Å": {"Ti–O": 1.833}, "bond_order": 0.84, "relaxed_force_constant_N_per_m": 327, "ligand's_intrinsic_charge_e": -0.5}], "angles_degrees": {"N–Ti–N": [123], "N–Ti–O": [118, 119]}, "centre's_charge_e": {"intrinsic": 1.18, "Bader": 1.79}, "centre's_intrinsic_spin_population": 1.1, "dipole_moment_D": 1.84, "highest_filled_level_eV": -5.07, "orbital_gap_eV": 4.16, "zero_point_energy_kJ_per_mol": 504.1, "entropy_at_298_K_J_per_mol_K": 529, "strongest_harmonic_infrared_bands_[cm⁻¹,km/mol]": [[969, 736], [993, 275], [1045, 438], [2204, 273], [2977, 442]], "atoms_Å": "Ti 0.000 0.000 0.000; C -0.788 1.571 2.452; N -0.377 1.524 1.074; C -0.234 2.845 0.506; H -1.774 2.042 2.566; H -0.077 2.145 3.062; H -0.846 0.568 2.881; H 0.084 2.792 -0.538; H 0.513 3.438 1.051; H -1.182 3.399 0.536; C 0.089 -2.902 -0.221; N -0.380 -1.778 0.555; C -1.139 -2.195 1.705; H 0.654 -2.563 -1.093; H -0.746 -3.517 -0.583; H 0.747 -3.553 0.371; H -0.532 -2.797 2.396; H -1.522 -1.336 2.259; H -2.005 -2.805 1.412; Si 1.442 0.791 -3.020; O 0.780 0.246 -1.641; H 0.752 0.200 -4.198; H 1.325 2.274 -3.103; H 2.883 0.431 -3.084"}}, {"species": "NMe2", "name": "dimethylaminyl radical", "formula": "C2H6N", "smiles": "C[N]C", "spin": "doublet", "⟨S²⟩_in_ωB97M-V": 0.754}], "notes_on_the_results": {"doubts": ["ωB97M-V's reaction energy is 34 kJ/mol below CCSD(T)'s 355 (both electronic), so the main value is unsure."]}, "run_times": ["search over shapes, conformers and spins, with the learned potential OrbMol-v2, 3 runs (9 to 33 atoms): 11 to 298 s each on 4 vCPUs (AMD EPYC).", "PBE0-D3(BJ) relaxations and vibrations, in the DFT code (33 atoms): 706 s on 16 vCPUs (AMD EPYC).", "single points in four functionals, with PBE0's charges and bond orders, in the DFT code (33 atoms): 228 s on 16 vCPUs (AMD EPYC).", "PBE0-D3(BJ) relaxations and vibrations, in the DFT code (24 atoms): 768 s on 8 vCPUs (AMD EPYC).", "single points in four functionals, with PBE0's charges and bond orders, in the DFT code (24 atoms): 447 s on 8 vCPUs (AMD EPYC).", "PBE0-D3(BJ) relaxations and vibrations, in the DFT code (9 atoms): 16 s on 4 vCPUs (AMD EPYC).", "single points in four functionals, with PBE0's charges and bond orders, in the DFT code (9 atoms): 31 s on 4 vCPUs (AMD EPYC).", "CCSD(T) in a triple-zeta basis, and MP2 in a quadruple-zeta one, in the DFT code, 2 runs (24 to 33 atoms): 63 to 76 s each on one H200.", "CCSD(T) in a triple-zeta basis, and MP2 in a quadruple-zeta one, in the DFT code (9 atoms): 28 s on 8 vCPUs (AMD EPYC).", "PBE0-D3(BJ) single points of the two unrelaxed fragments, in the DFT code (24 atoms): 36 s on 8 vCPUs (AMD EPYC)."]}